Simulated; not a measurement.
{"series": "Core levels after adsorption of compounds of W on Ir(111), with a quarter layer of O in fcc hollows (2×2)", "what_changes": "the ligands", "about": "These values are gathered from the members' own records, and the series may have further members that aren't given here. A pair of members is compared in the methods that have both. The methods disagree on it if two put it in opposite orders, each by more than any stated margin, and it's otherwise too close to tell if one is within that margin. Signs are counted likewise. A percentage is null where the mean size is within the margin. Agreement between methods doesn't show that they're right.", "quantities": [{"quantity": "W 4f7/2 binding energy from the Fermi level, in eV", "methods_and_checks": ["Plane-wave PAW DFT in VASP 6.6.1, as the difference of total energies with and without a core hole, corrected on a surface for the hole's periodic images. Each functional takes the same structure, which r²SCAN+rVV10 in our DFT code relaxed, mostly from a learned potential's proposal. Each element's binding energies are tied to one measured line, so the functionals' agreement on their size shows little, and it's their changes between members that test them. The runs have a frozen core, and on our test molecules r²SCAN's 2p shifts of Al, Si, P and S were on average 6 to 7% larger than all-electron PySCF's, by up to 0.6 eV, and some metals' were off by as large a share or more. A small shift whose initial- and final-state parts nearly cancel can be off by a larger one. A member with unlike atoms of an element gives the sort that its note names. Unless the quantity names an element, that atom can be of another element from one member to the next, as the one that binds comes first. Outside metals each face has its own zero, its vacuum level, so a change of binding energy between faces includes that of their potentials, and spectra wouldn't show it as it stands. Members can differ in their site and coverage, and their own records have the known errors."], "members": [{"member": "WOCl4", "note": "4f7/2 of W in WOCl4, bonded to O and 4 Cl, and to O of the surface; its own record has a doubt; its sort is unchecked against measurements", "r²SCAN": 33.57, "RPBE": 33.36, "PBEsol": 33.28}, {"member": "WCl5", "note": "4f7/2 of W in WCl5, bonded to 5 Cl, and to O of the surface; its sort is unchecked against measurements", "r²SCAN": 33.24, "RPBE": 33.09, "PBEsol": 33.07}, {"member": "WF6", "note": "4f7/2 of W in WF6, bonded to 6 F, and to O of the surface; its own record has a doubt; its sort is unchecked against measurements", "r²SCAN": 34.84, "RPBE": 34.55, "PBEsol": 34.44}], "agreement": {"margin": 0.1, "all methods": {"on_each_member's_sign": {"agree": 3, "disagree": 0}, "on_each_pair's_order": {"agree": 3, "disagree": 0}}, "RPBE against r²SCAN": {"on_each_member's_sign": {"agree": 3, "disagree": 0}, "on_each_pair's_order": {"agree": 3, "disagree": 0}, "mean_difference": -0.217, "mean_absolute_difference_as_percent_of_the_mean_size": 0.6, "mean_absolute_difference_in_changes_between_members_as_percent_of_their_mean_size": 8.8}, "PBEsol against r²SCAN": {"on_each_member's_sign": {"agree": 3, "disagree": 0}, "on_each_pair's_order": {"agree": 3, "disagree": 0}, "mean_difference": -0.287, "mean_absolute_difference_as_percent_of_the_mean_size": 0.8, "mean_absolute_difference_in_changes_between_members_as_percent_of_their_mean_size": 14.4}}}, {"quantity": "shift of the named atom's line from the free molecule's, in eV", "methods_and_checks": ["Plane-wave PAW DFT in VASP 6.6.1, as the difference of total energies with and without a core hole, corrected on a surface for the hole's periodic images. Each functional takes the same structure, which r²SCAN+rVV10 in our DFT code relaxed, mostly from a learned potential's proposal. Each element's binding energies are tied to one measured line, so the functionals' agreement on their size shows little, and it's their changes between members that test them. The runs have a frozen core, and on our test molecules r²SCAN's 2p shifts of Al, Si, P and S were on average 6 to 7% larger than all-electron PySCF's, by up to 0.6 eV, and some metals' were off by as large a share or more. A small shift whose initial- and final-state parts nearly cancel can be off by a larger one. A member with unlike atoms of an element gives the sort that its note names. Unless the quantity names an element, that atom can be of another element from one member to the next, as the one that binds comes first. Outside metals each face has its own zero, its vacuum level, so a change of binding energy between faces includes that of their potentials, and spectra wouldn't show it as it stands. Members can differ in their site and coverage, and their own records have the known errors."], "members": [{"member": "WOCl4", "note": "4f7/2 of W in WOCl4, bonded to O and 4 Cl, and to O of the surface; counted from free WOCl4's W bonded to O and 4 Cl; its own record has a doubt; its sort is unchecked against measurements", "r²SCAN": -3.6, "RPBE": -3.58, "PBEsol": -3.4}, {"member": "WF6", "note": "4f7/2 of W in WF6, bonded to 6 F, and to O of the surface; counted from free WF6's W bonded to 6 F; its own record has a doubt; its sort is unchecked against measurements", "r²SCAN": -5.32, "RPBE": -5.16, "PBEsol": -5.0}], "agreement": {"margin": 0.1, "all methods": {"on_each_member's_sign": {"agree": 2, "disagree": 0}, "on_each_pair's_order": {"agree": 1, "disagree": 0}}, "RPBE against r²SCAN": {"on_each_member's_sign": {"agree": 2, "disagree": 0}, "on_each_pair's_order": {"agree": 1, "disagree": 0}, "mean_difference": 0.09, "mean_absolute_difference_as_percent_of_the_mean_size": 2.0, "mean_absolute_difference_in_changes_between_members_as_percent_of_their_mean_size": 8.1}, "PBEsol against r²SCAN": {"on_each_member's_sign": {"agree": 2, "disagree": 0}, "on_each_pair's_order": {"agree": 1, "disagree": 0}, "mean_difference": 0.26, "mean_absolute_difference_as_percent_of_the_mean_size": 5.8, "mean_absolute_difference_in_changes_between_members_as_percent_of_their_mean_size": 7.0}}}, {"quantity": "Cl 2p3/2 binding energy from the Fermi level, in eV", "methods_and_checks": ["Plane-wave PAW DFT in VASP 6.6.1, as the difference of total energies with and without a core hole, corrected on a surface for the hole's periodic images. Each functional takes the same structure, which r²SCAN+rVV10 in our DFT code relaxed, mostly from a learned potential's proposal. Each element's binding energies are tied to one measured line, so the functionals' agreement on their size shows little, and it's their changes between members that test them. The runs have a frozen core, and on our test molecules r²SCAN's 2p shifts of Al, Si, P and S were on average 6 to 7% larger than all-electron PySCF's, by up to 0.6 eV, and some metals' were off by as large a share or more. A small shift whose initial- and final-state parts nearly cancel can be off by a larger one. A member with unlike atoms of an element gives the sort that its note names. Unless the quantity names an element, that atom can be of another element from one member to the next, as the one that binds comes first. Outside metals each face has its own zero, its vacuum level, so a change of binding energy between faces includes that of their potentials, and spectra wouldn't show it as it stands. Members can differ in their site and coverage, and their own records have the known errors."], "members": [{"member": "WOCl4", "note": "2p3/2 of Cl in WOCl4, bonded to W, and to Ir of the surface; the mean of 1 at 197.39 and 1 at 197.99 in r²SCAN; its own record has a doubt; its sort is unchecked against measurements", "r²SCAN": 197.69, "RPBE": 197.8, "PBEsol": 197.85}, {"member": "WCl5", "note": "2p3/2 of Cl in WCl5, bonded to W, and to Ir of the surface; its sort is unchecked against measurements", "r²SCAN": 198.23, "RPBE": 198.32, "PBEsol": 198.38}], "agreement": {"margin": 0.1, "all methods": {"on_each_member's_sign": {"agree": 2, "disagree": 0}, "on_each_pair's_order": {"agree": 1, "disagree": 0}}, "RPBE against r²SCAN": {"on_each_member's_sign": {"agree": 2, "disagree": 0}, "on_each_pair's_order": {"agree": 1, "disagree": 0}, "mean_difference": 0.1, "mean_absolute_difference_as_percent_of_the_mean_size": 0.1, "mean_absolute_difference_in_changes_between_members_as_percent_of_their_mean_size": 3.7}, "PBEsol against r²SCAN": {"on_each_member's_sign": {"agree": 2, "disagree": 0}, "on_each_pair's_order": {"agree": 1, "disagree": 0}, "mean_difference": 0.155, "mean_absolute_difference_as_percent_of_the_mean_size": 0.1, "mean_absolute_difference_in_changes_between_members_as_percent_of_their_mean_size": 1.9}}}, {"quantity": "shift from the substrate's own line, of a surface atom that the species has changed, in eV", "methods_and_checks": ["Plane-wave PAW DFT in VASP 6.6.1, as the difference of total energies with and without a core hole, corrected on a surface for the hole's periodic images. Each functional takes the same structure, which r²SCAN+rVV10 in our DFT code relaxed, mostly from a learned potential's proposal. Each element's binding energies are tied to one measured line, so the functionals' agreement on their size shows little, and it's their changes between members that test them. The runs have a frozen core, and on our test molecules r²SCAN's 2p shifts of Al, Si, P and S were on average 6 to 7% larger than all-electron PySCF's, by up to 0.6 eV, and some metals' were off by as large a share or more. A small shift whose initial- and final-state parts nearly cancel can be off by a larger one. A member with unlike atoms of an element gives the sort that its note names. Unless the quantity names an element, that atom can be of another element from one member to the next, as the one that binds comes first. Outside metals each face has its own zero, its vacuum level, so a change of binding energy between faces includes that of their potentials, and spectra wouldn't show it as it stands. Members can differ in their site and coverage, and their own records have the known errors."], "members": [{"member": "WOCl4", "note": "4f7/2 of surface Ir bonded to 9 Ir, and to Cl of the species; its own record has a doubt; its sort is unchecked against measurements", "r²SCAN": -0.29, "RPBE": -0.27, "PBEsol": -0.26}, {"member": "WCl5", "note": "4f7/2 of surface Ir bonded to 9 Ir, and to Cl of the species; its sort is unchecked against measurements", "r²SCAN": -0.35, "RPBE": -0.34, "PBEsol": -0.33}, {"member": "WF6", "note": "4f7/2 of surface Ir bonded to 9 Ir, and to F of the species; its own record has a doubt; its sort is unchecked against measurements", "r²SCAN": -0.18, "RPBE": -0.18, "PBEsol": -0.16}], "agreement": {"margin": 0.1, "all methods": {"on_each_member's_sign": {"agree": 3, "disagree": 0}, "on_each_pair's_order": {"agree": 1, "disagree": 0, "too_close_to_tell": 2}}, "RPBE against r²SCAN": {"on_each_member's_sign": {"agree": 3, "disagree": 0}, "on_each_pair's_order": {"agree": 1, "disagree": 0, "too_close_to_tell": 2}, "mean_difference": 0.01, "mean_absolute_difference_as_percent_of_the_mean_size": 3.7, "mean_absolute_difference_in_changes_between_members_as_percent_of_their_mean_size": 11.8}, "PBEsol against r²SCAN": {"on_each_member's_sign": {"agree": 3, "disagree": 0}, "on_each_pair's_order": {"agree": 1, "disagree": 0, "too_close_to_tell": 2}, "mean_difference": 0.0233, "mean_absolute_difference_as_percent_of_the_mean_size": 8.5, "mean_absolute_difference_in_changes_between_members_as_percent_of_their_mean_size": 5.9}}}]}